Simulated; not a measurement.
{"formula": "Bi2WO6", "space_group": "C2/m", "property": "surface energy and band edges", "of": {"face": "(2 0 -1)", "termination": "2 O, with O at 0.15 Å beneath it as cut"}, "method": {"name": "r²SCAN on a slab, with HSE06 for the band edges that are marked so", "program": "dft", "known_error": "In our tests on ten faces, ionisation energies were on average 0.4 eV off in HSE06 and 0.8 in r²SCAN, and up to 1.1 and 1.7 too low (MgO), and seven faces' affinities 0.3 and 0.4 eV off on average, and up to 0.9 and 1.2; the surface energy is untested."}, "notes": ["The cut breaks 5.1 Bi–O (2.29 Å) and 5.1 W–O (2.20 Å) bonds per nm², besides 15.3 Bi–O (3.03 to 3.11 Å) contacts, for the two new faces together.", "The slab is bare and stoichiometric. A learned potential (PET-OMat) chose its cut and starting positions, from which r²SCAN relaxed it, with its middle held. A reconstruction may have been missed.", "The remaining notes are on the crystal's structure and ground state.", "A real form can lie above another if it is made at high pressure or temperature. DFT can also misrank two forms, as r²SCAN puts rutile above anatase, and hcp Co above bcc.", "With spin–orbit coupling a gap in r²SCAN is usually too narrow, so it needn't be nearer the real one than the gap without."], "caution": "Some of these results are doubtful; see the notes after them.", "values": {"surface_energy_J_per_m2": 0.54, "ionisation_energy_eV": 6.78, "electron_affinity_eV": 4.37, "ionisation_energy_hse06_eV": 7.32, "electron_affinity_hse06_eV": 4.11, "gap_at_face_eV": 2.4, "tensile_surface_stress_averaged_over_directions_N_per_m": -0.3, "outer_atoms_move_out_from_slab_middle_A": {"O": {"least": -0.13, "greatest": 0.11}}}, "structure": {"cell": {"a": 16.205, "b": 3.809, "c": 8.247, "beta": 102.09}, "sites": [["Bi", "4i", 0.167, 0, 0.07], ["Bi", "4i", 0.1798, 0, 0.6034], ["W", "4i", 0.4967, 0, 0.2961], ["O", "4i", 0.0062, 0, 0.6851], ["O", "4i", 0.2318, 0, 0.3647], ["O", "4i", 0.2526, 0, 0.8819], ["O", "4i", 0.3917, 0, 0.1615], ["O", "4i", 0.4219, 0, 0.4898], ["O", "4i", 0.4289, 0, 0.8329]], "relaxed_in": "r²SCAN", "starting_structure": "a calculated one from the Materials Project", "slab": {"atoms": 54, "thickness_A": 19.1, "surface_cell": {"a": 3.81, "b": 10.45, "gamma": 79.5}}}, "ground_state": {"method": "r²SCAN", "program": "dft", "energy_above_hull_meV_per_atom": 22, "magnetic_order": "none"}, "notes_on_the_results": {"notes": ["Relaxing moves O atoms by up to 1.1 Å, so the values are of a face that has rearranged, and may no longer end as it was cut.", "The surface stress isn't converged with thickness: a thinner slab gives -0.9 N/m.", "The values leave out spin–orbit coupling, which takes the crystal's gap from 2.40 to 2.30 eV, and can move both band edges.", "Another cut of this face gives 0.54 J/m².", "The remaining notes are on the crystal's structure and ground state.", "The crystal lies 22 meV per atom above another structure of this formula, a measured one (COD 2108252) in space group Pca2_1.", "Without spin–orbit coupling, a wide gap in r²SCAN of an oxide of Bi is typically within about 10% of the measured edge of absorption."]}, "run_times": {"this_property": ["The learned potential PET-OMat, first guess at the structure, which DFT may not use (18 atoms): 11 s on 4 vCPUs (AMD EPYC).", "The learned potential PET-OMat, screening and relaxations of candidate slabs, 3 runs (at most 128 atoms): from 2.0 min (1 face) to 14 min (13 faces) on 16 vCPUs (Intel Xeon), summing to 19 min.", "r²SCAN relaxation in a fixed cell, 8 runs (cell with vacuum): from 18 s (36 atoms, 10 k-points, 12 steps) to 1.9 min (162 atoms, 2 k-points, 10 steps) on 16 vCPUs (AMD EPYC), summing to 6.6 min.", "r²SCAN single point, 7 runs: from 10 s (18 atoms, 54 k-points) to 42 s (36 atoms, 12 k-points, cell with vacuum) on 4 vCPUs (AMD EPYC), summing to 3.2 min.", "r²SCAN single point, 8 runs: from 9 s (18 atoms, 78 k-points) to 64 s (162 atoms, 6 k-points, cell with vacuum) on 16 vCPUs (AMD EPYC), summing to 3.8 min.", "r²SCAN single point with band energies, 4 runs (cell with vacuum): from 31 s (54 atoms, 12 k-points, bands at 24 k-points) to 4.2 min (162 atoms, 6 k-points, bands at 17 k-points) on 16 vCPUs (AMD EPYC), summing to 6.4 min.", "r²SCAN single point with band energies, 2 runs (18 atoms, 36 k-points, bands at 1 k-point): 10 to 11 s each on 4 vCPUs (AMD EPYC).", "HSE06 single point with band energies (18 atoms, 36 k-points, bands at 2 k-points): 27 s on 16 vCPUs (AMD EPYC).", "HSE06 single point, 3 runs (36 atoms, 8 k-points, cell with vacuum): 6.7 to 12 min each on 16 vCPUs (AMD EPYC), summing to 27 min.", "HSE06 single point (108 atoms, 2 k-points, cell with vacuum): 25 min on 32 vCPUs (AMD EPYC).", "Together these used 30 vCPU-hours.", "These runs were for 4 cuts of its faces together."]}}